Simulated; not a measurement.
{"formula": "Ba2YO4", "space_group": "I4/mmm", "property": "magnetic ordering temperature, exchange couplings and magnons", "method": {"name": "r²SCAN linear response, with a classical Monte Carlo", "program": "The DFT code and UppASD 6.0.2"}, "notes": ["These values belong to the calculated collinear order, which may well not be the real one, and another order would have others.", "The spins are turned slightly, with all the electrons free to relax, and the energy is mapped on E = −Σ J e·e over pairs of unit vectors, so a positive J favours parallel spins.", "The Curie–Weiss temperature is much rougher than an ordering temperature, and can have the wrong sign where couplings compete.", "A coupling's neighbours are the number of such pairs that an atom of its first site has, on average.", "An element's sites are numbered as they come in the structure.", "The remaining notes are on the crystal's structure and ground state.", "Without a U, r²SCAN can turn an insulating oxide or halide with moments into a metal.", "r²SCAN can give a metal moments that are too large, or that the real one lacks, and can choose the wrong order."], "caution": "Some of these results are doubtful; see the notes after them.", "structure": {"cell": {"a": 4.39, "c": 13.344}, "sites": [["Ba", "4e", 0, 0, 0.3578], ["Y", "2a", 0, 0, 0], ["O", "4c", 0, 0.5, 0], ["O", "4e", 0, 0, 0.1688]], "relaxed_in": "r²SCAN", "starting_structure": "a calculated one from the Alexandria database"}, "values": {"curie_temperature_K": 60, "mean_field_temperature_K": 310, "curie_weiss_temperature_K": 310, "model_keeps_the_order": true, "magnon_bandwidth_meV": 613, "mean_spins_with_what_they_induce_μB": {"O2": 0.5}, "chief_couplings": [{"pair": "O2–O2", "distance_Å": 3.79, "neighbours": 4, "J_meV": 0.6}, {"pair": "O2–O2", "distance_Å": 4.39, "neighbours": 4, "J_meV": 0.33}, {"pair": "O2–O2", "distance_Å": 4.51, "neighbours": 1, "J_meV": 70.8}, {"pair": "O2–O2", "distance_Å": 6.29, "neighbours": 4, "J_meV": 0.6}]}, "ground_state": {"method": "r²SCAN", "program": "dft", "energy_above_hull_meV_per_atom": 117, "magnetic_order": "ferromagnetic"}, "notes_on_the_results": {"notes": ["No d or f shell in it has a moment of over 0.25 μB, so the model takes the atoms with the largest moments for its spins. Such moments needn't act as rigid spins, so its temperatures may be far off.", "An oxide or a halide without a gap is often a false metal, whose couplings can be far from the real crystal's.", "In this calculation it is a metal. The moment on O1 (0.14 μB) counts as induced, and not as a spin. Induced moments are by Hirshfeld's partitioning.", "All of one atom's couplings add up to: O2 +80.0 meV. The model fades them out between 12 and 24 Å, and each sum is of the faded ones, though the chief couplings are given whole.", "In the model this order is stable against every small turn, so no spiral, canting or other order lies lower.", "Moments this small change their size as they turn, which the model leaves out, so the temperatures may be wrong by a factor of two or more.", "The magnons are from linear spin-wave theory without anisotropy, and the stiffness D of ħω = Dq² is 358 meV Å², the geometric mean of three principal values that run from 300 to 510. That is an exchange stiffness A of 1.1 pJ/m. But the long waves depend too much on distant couplings for that to be given as a value. The higher magnons would be broadened by the electrons' spin flips. The model holds these small moments at a fixed size, so its magnons may be far off.", "The response is on a k-mesh of 864 points, with a smearing of 0.1 eV.", "A metal's distant couplings converge slowly. In our test on 142 metals of up to 16 atoms, by the force theorem, a k-mesh 1.5 times as fine, with the couplings faded out by 36 Å, changed the mean-field temperature by a median 1%. It changed those stiffnesses and magnon speeds that we would give as values by a median 3%, and one in ten by over 14%, and it reversed the order's stability against small turns in 9 of the metals."]}, "run_times": {"this_property": ["r²SCAN single point (7 atoms, 147 k-points, spin-polarised, light settings): 10 s on 4 vCPUs (AMD EPYC).", "r²SCAN single point with exchange couplings (7 atoms, 864 k-points, spin-polarised): 9.6 min on 4 vCPUs (Intel Xeon).", "UppASD, classical Heisenberg Monte Carlo temperature scan with the model's ground state and spin waves (2 spins and 918 couplings per cell, supercells of some thousands of spins): 4.3 min on 2 vCPUs (Intel Xeon).", "Together these used 48 vCPU-minutes."]}}